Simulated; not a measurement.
{"formula": "Pr2GaSbO7", "space_group": "Imma", "property": "band gap", "method": {"name": "HSE06, without phonons or spin–orbit coupling, but for the values that name the coupling", "program": "our DFT code", "known_error": "In our tests on six semiconductors with 4f electrons in the core, HSE06's gap was narrower than the measured one, mostly an edge of absorption, by 0.35 eV on average and by up to 0.6."}, "notes": ["HSE06's band edges were sought on its k-mesh, at points where the ground state's bands lie at or near their edges, and where its own levels pointed to a narrower gap. So a place that symmetry doesn't fix is usually taken from those bands, and is only rough.", "Real 4f levels can lie within the gap, and absorb light below it.", "Coordinates of k are in the reciprocal axes of the conventional cell.", "The remaining notes are on the crystal's structure and ground state.", "Pr is calculated as trivalent, with its 4f electrons held in the core, so their moment and levels are left out. Its PAW file is pslibrary's, regenerated with an added f projector that was set by agreement with VASP.", "Pr's filled 4f level can really lie above the anions' bands, and narrow the gap greatly. Pr₂O₃'s measured optical gap is 3.9 eV (quoted by Boust et al., arXiv:2110.00400), while in our test HSE06 gave 5.3 with Pr's 4f shell frozen.", "The ground state's values with spin–orbit coupling are our DFT code's without it, plus the changes that VASP finds in r²SCAN, since our DFT code can't add it with our PAW files that hold 4f electrons in the core."], "caution": "Some of these results are doubtful; see the notes after them.", "structure": {"cell": {"a": 7.357, "b": 7.472, "c": 10.481}, "sites": [["Pr", "4a", 0, 0, 0], ["Pr", "4c", 0.25, 0.25, 0.25], ["Ga", "4d", 0.25, 0.25, 0.75], ["Sb", "4b", 0, 0, 0.5], ["O", "4e", 0, 0.25, 0.1252], ["O", "4e", 0, 0.25, 0.4249], ["O", "4e", 0, 0.25, 0.827], ["O", "16j", 0.1984, 0.0439, 0.6245]], "relaxed_in": "r²SCAN", "starting_structure": "a guess, made by putting other elements into another crystal's structure, and relaxing or resizing it with learned potentials"}, "values": {"band_gap_eV": 3.92, "gap_type": "indirect", "valence_top_at": "near k = (0.63, 0, 0)", "conduction_bottom_at": "Γ", "least_direct_gap_eV": 3.96, "least_direct_gap_at": "Γ", "band_gap_with_spin_orbit_eV": 3.92, "least_direct_gap_with_spin_orbit_eV": 3.96}, "ground_state": {"method": "r²SCAN", "program": "our DFT code", "energy_above_hull_meV_per_atom": 18, "band_gap_eV": 2.92, "band_gap_with_spin_orbit_eV": 2.92, "magnetic_order_without_4f_moments": "none"}, "notes_on_the_results": {"notes": ["Spin–orbit coupling doesn't change the gap in VASP's r²SCAN on this structure, and so is taken not to change HSE06's. That is only an estimate. The least direct gap with it is estimated in the same way. The coupling can't be added in our DFT code, since our PAW files with 4f electrons in the core are only scalar-relativistic."]}, "run_times": {"this_property": ["Our DFT code, HSE06 single point with band energies (22 atoms, 3×3×3 k-mesh, bands at 6 k-points): 2.4 min on 16 vCPUs (Intel Xeon)."]}}